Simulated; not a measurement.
{"formula": "Cu2HgI4", "space_group": "P-42m", "property": "Bader charges", "method": {"name": "r²SCAN+rVV10, with Bader's analysis of the density", "program": "our DFT code", "known_error": "In our tests on over 100 crystals, our DFT code's and VASP's mean charges of an element differed by 0.01 e in the median, and by about 0.3 e at most, in perchlorates, where our DFT code's match a calculation with all the electrons."}, "notes": ["A Bader charge is not an oxidation state: in a salt it's usually smaller, and in an alloy it also counts how the atoms share the space.", "Our own script averages the atoms' charges, and gives any maximum of the density on a bond between two like atoms of a non-metal or metalloid to those atoms.", "The values leave out spin–orbit coupling.", "The remaining notes are on the crystal's structure and ground state.", "r²SCAN binds monovalent Cu in halides too weakly against divalent Cu and the metal, by 0.3 to 0.5 eV for each Cu atom in our tests against measurement. So it makes the real CuCl, CuBr and CuI unstable, and halides with less Cu too stable.", "r²SCAN+rVV10 puts Cu's and Ag's filled d levels too high, so such a compound's gap is typically 1 to 2 eV too narrow, and can close.", "With spin–orbit coupling a gap in r²SCAN+rVV10 is usually too narrow, so it needn't be nearer the real one than the gap without."], "structure": {"cell": {"a": 6.037, "c": 6.227}, "sites": [["Cu", "2e", 0.5, 0, 0], ["Hg", "1b", 0.5, 0.5, 0.5], ["I", "4n", 0.2308, 0.2308, 0.2371]], "relaxed_in": "r²SCAN+rVV10", "starting_structure": "a calculated one from the Materials Project"}, "values": {"mean_charges_e": {"Cu": 0.38, "Hg": 0.41, "I": -0.29}, "mean_basin_volumes_Å3": {"Cu": 16.7, "Hg": 27.8, "I": 41.5}}, "ground_state": {"method": "r²SCAN+rVV10", "program": "our DFT code", "energy_above_hull_meV_per_atom": 10, "magnetic_order": "none"}, "run_times": {"this_property": ["Our DFT code, r²SCAN+rVV10 single point with Bader charges (7 atoms, 180 k-points): 22 s on 4 vCPUs (AMD EPYC)."]}}